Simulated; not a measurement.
{"formula": "PbTe3", "space_group": "Im-3m", "property": "electric field gradients and quadrupole couplings", "method": {"name": "r²SCAN+rVV10", "program": "dft", "known_error": "In our tests on 74 crystals, 83 quadrupole couplings of various elements lay typically 10% from the measured ones, and within 25% four times in five, though small ones can be far off."}, "notes": ["The gradients are for atoms at rest. Vzz is the tensor's principal value of largest size.", "Spin–orbit coupling is left out, which can move the gradients at and beside Pb and Te. In our tests it moved some heavy elements' by next to nothing, and Bi's in Bi₂Se₃ by over half."], "caution": "The crystal's structure or ground state is in some doubt; see the notes after the results.", "values": {"sites": {"Pb": {"Vzz_1e21_V_per_m2": 0.0}, "Te": {"Vzz_1e21_V_per_m2": -37.5, "asymmetry": 0.0, "Vzz_axis": "along ⟨100⟩ (towards a neighbouring Pb)"}}}, "structure": {"cell": {"a": 6.426}, "sites": [["Pb", "2a", 0, 0, 0], ["Te", "6b", 0, 0.5, 0.5]], "relaxed_in": "r²SCAN+rVV10", "starting_structure": "a calculated one from the Alexandria database"}, "ground_state": {"method": "r²SCAN+rVV10", "program": "dft", "energy_above_hull_meV_per_atom": 72, "magnetic_order": "none"}, "notes_on_the_results": {"notes": ["Among the atoms of Te, Vzz lies along 3 different directions.", "By Löwdin's projections, Te's p orbital along the axis of Vzz holds 1.52 electrons, and the two across it 1.30 each on average. These counts move charge from anions to cations, so they compare only between sites with like neighbours, and to about 0.03 electron. In our tests such counts followed large changes of a gradient, but not always those of about 10%.", "The remaining notes are on the crystal's structure and ground state.", "Another structure of this formula, one from Alexandria in space group P4/mmm, lies 9 meV per atom below the crystal.", "Spin–orbit coupling takes the ground state's density of states at the Fermi level from 0.36 to 0.43 per eV per atom."]}, "run_times": {"this_property": ["r²SCAN+rVV10 single point with electric field gradients (4 atoms, 20×20×20 k-mesh): 8 s on 16 vCPUs (AMD EPYC).", "r²SCAN+rVV10 single point with electric field gradients (4 atoms, 15×15×15 k-mesh): 12 s on 4 vCPUs (AMD EPYC).", "r²SCAN+rVV10 single point (4 atoms, 12×12×12 k-mesh): 12 s on 4 vCPUs (AMD EPYC).", "Together these used 3.7 vCPU-minutes."]}}